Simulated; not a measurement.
{"formula": "Sr2GaTaO6", "space_group": "I4/m", "property": "point defect", "of": {"defect": "F on O's site", "site": ["O", "8h", 0.2222, 0.2777, 0]}, "method": {"name": "HSE06 supercell at one k-point, with the atoms held where r²SCAN left them after a search in PBEsol, and corrected for its size", "program": "VASP 6.6.1, with our DFT code for the band gap and the permittivities, and pydefect 0.10.1 for the correction", "known_error": "Twenty donors' levels were 0.13 eV from measured ones on average, but the eight deeper than 0.1 eV were 0.3 off and the worst 1.2."}, "notes": ["A charge more negative than −1 would be unusual for this defect, and isn't counted. Its last electrons may be trapped on the host's atoms beside it.", "Each charge's spin was chosen at a k-point that splits degenerate levels, and in PBEsol unless another came close there, so a higher one may be the true one. Only the nearest neighbours are listed, so longer bonds may be left out.", "In such a compound of Ta, HSE06's gap may be too wide as well as too narrow, and the levels' depths err with it.", "The remaining notes are on the crystal's structure and ground state.", "In a wide-gap oxide of Ti, V, Nb, Ta, Mo or W, the gap in r²SCAN is typically 0 to 15% below the measured edge of absorption, by our tests.", "With spin–orbit coupling a gap in r²SCAN is usually too narrow, so it needn't be nearer the real one than the gap without."], "caution": "Some of these results are doubtful; see the notes after them.", "values": {"host_band_gap_eV": 5.66, "stable_charges": [1, 0], "further_charges_may_be_stable": true, "transition_levels": [{"charges": "+1/0", "above_valence_band_eV": null, "below_conduction_band_eV": null}]}, "structure": {"cell": {"a": 5.561, "c": 7.927}, "sites": [["Sr", "4d", 0, 0.5, 0.25], ["Ga", "2a", 0, 0, 0], ["Ta", "2b", 0, 0, 0.5], ["O", "4e", 0, 0, 0.2503], ["O", "8h", 0.2222, 0.2777, 0]], "relaxed_in": "r²SCAN", "starting_structure": "a measured one from the Crystallography Open Database"}, "ground_state": {"method": "r²SCAN", "program": "our DFT code", "energy_above_hull_meV_per_atom": 0, "magnetic_order": "none"}, "notes_on_the_results": {"notes": ["Charges from +1 to −3 were calculated, in a supercell of 60 atoms whose images lie 9.6 Å apart. There, at one mean-value k-point, away from Γ, VASP relaxed 22 defect structures with PBEsol, and then, with r²SCAN, the best at each charge that the defect held. A relaxation stops, often at its first step in the second functional, once it is predicted to gain under 4 meV more in the first or 8 meV in the second, and that gain is counted. One that runs out of steps may have up to 50 meV left. The size correction (after Kumagai and Oba) uses a static permittivity of 25 to 27 by axis. Of two sites it is on the one that is lowest at a charge of +1, by 0.05 eV in PBEsol. Its other charges were started only there, and on another site its levels may differ.", "VASP then ran HSE06 on five of the defect's structures and on the perfect cell, with the atoms held. Those are the states that were stable in r²SCAN or might become so, and the hybrid hasn't tested any other charge. The valence-band top is the perfect cell's highest level, moved by r²SCAN's step from its k-point to the true top, and the gap of 5.7 eV is HSE06's by our DFT code. These values leave out spin–orbit coupling, which narrows the ground state's gap by 0.11 eV.", "As the Fermi level rises through the gap, the defect's charge seems to go from +1 to 0, then −2, then −3. (+1/0) isn't settled: at a charge of 0, the study in r²SCAN, with self-interaction taken out, traps its electron, and the hybrid binds it less than that study does, and by under 0.6 eV if at all, on a structure from that study. Whatever that state's energy, the charges +1 and −1 cross 5.39 eV above the valence-band top and 0.27 eV below the conduction-band bottom, so the donor level is at least that deep. (0/−2) isn't settled: at a charge of 0, the study in r²SCAN, with self-interaction taken out, traps its electron, and the hybrid binds it less than that study does, and by under 0.6 eV if at all, on a structure from that study. The charge of −2 may not be stable at all, since the state at a charge of 0 may lie lower. (−2/−3) isn't settled, and came out 5.60 eV above the valence-band top and 0.06 eV below the conduction-band bottom.", "Counting from the valence-band top, the study from r²SCAN's energies, in the same gap, has (+1/0) at 4.66 eV. That study's energy at a charge of 0 isn't plain r²SCAN's, whose self-interaction tends to spread a carrier. The trapped electron's energy is taken from its orbital, as calculated in the same structure without that carrier.", "At a charge of +1, it has 1 Ga at 2.07 Å, 1 Ta at 2.16 Å and 3 Sr at 2.60 to 2.88 Å, where O had 1 Ga at 1.98 Å, 1 Ta at 1.98 Å and 3 Sr at 2.64 to 2.95 Å. At a charge of −2, with one unpaired electron and 76% of the atoms' spin on one Ta, it has 1 Ta at 2.08 Å, 2 Sr at 2.33 Å, 1 O at 2.39 Å and 1 Ga at 2.45 Å, where O had 1 Ga at 1.98 Å, 1 Ta at 1.98 Å and 2 Sr at 2.64 Å, and lies 1.1 Å off the site. At a charge of −3, with two unpaired electrons and 79% of the atoms' spin on two Ta, it has 1 Ta at 2.09 Å, 2 Sr at 2.33 Å, 1 O at 2.40 Å and 1 Ga at 2.46 Å, where O had 1 Ga at 1.98 Å, 1 Ta at 1.98 Å and 2 Sr at 2.64 Å, and lies 1.1 Å off the site.", "With self-interaction taken out, the study in r²SCAN traps an electron 1.00 eV from the conduction-band bottom, at a charge of 0. Methods can differ by half an eV or more on such a carrier, even on one structure.", "That near the conduction-band bottom, and at so high a charge, (−2/−3) may not lie in the gap at all, given the error of the correction for the cell's size.", "These further numbers aren't settled. A state at a charge of 0 isn't counted, since a carrier is bound less than in r²SCAN with its self-interaction taken out. If it is counted, then by HSE06's own states, at +1, 0, −1, −2 and −3, (+1/0) lies 0.55 eV below the conduction-band bottom, and (0/−2) lies 0.24 eV below the conduction-band bottom.", "No starting structure put a second electron into the first one's distortion, so a state with two may lie lower than any here, which would deepen its level or add one."]}, "run_times": {"this_property": ["Our DFT code, HSE06 single point with band energies (10 atoms, 4×4×4 k-mesh, bands at 3 k-points): 24 s on 16 vCPUs (AMD EPYC).", "Our DFT code, r²SCAN single point with band energies (10 atoms, 6×6×6 k-mesh, bands at 4 k-points): 11 s on 4 vCPUs (AMD EPYC).", "Our DFT code, r²SCAN DFPT Γ-point phonons, permittivity and Born charges with their ground state (10 atoms, 4×4×4 k-mesh, further k-points of its own for the field's response): 21 s on 16 vCPUs (Intel Xeon).", "pydefect, finite-size charge corrections, 30 runs: 2 to 4 s each on 4 vCPUs (AMD EPYC), summing to 80 s.", "Its runs, timed or not, include those on the perfect crystal, and the semilocal search for the defect's structures."]}}